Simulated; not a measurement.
{"formula": "Ba4Hf3O10", "space_group": "I4/mmm", "property": "infrared spectrum", "method": {"name": "r²SCAN, from the harmonic vibrations at Γ and the Born charges", "program": "dft", "known_error": "In our tests of r²SCAN on 200 measured infrared and Raman lines of 41 crystals, half of the frequencies were within 1.6% and nine in ten within 7%, soft ones worst, but no intensity was compared with a measurement."}, "notes": ["By symmetry, the optical modes are 6A1g + B1g + 7Eg, seen in Raman spectra alone; 7A2u + 9Eu, seen in infrared spectra alone; and 2B2u, seen in neither.", "The lines are at their harmonic, transverse frequencies. Stability away from Γ wasn't calculated. Only some are described one by one, mostly the strongest. Intensities are areas, averaged over directions and for a mole of the formula as it's written. A relative one has the largest as 100, and is null where symmetry forbids the line. Brackets give the direction of the field that is absorbed. Only the main shares of the kinetic energy are given. A line with no motion named may still stretch bonds.", "The values leave out spin–orbit coupling.", "The remaining notes are on the crystal's structure and ground state.", "The gap in r²SCAN is typically 20 to 30% too narrow, by our tests."], "caution": "Some of these results are doubtful; see the notes after them.", "values": {"infrared_active_lines": 16, "strongest_line_cm-1": 250, "its_intensity_km_per_mol": 3863, "total_intensity_km_per_mol": 18370, "highest_polar_longitudinal_frequency_cm-1": 683, "lines": [{"frequency_cm-1": 52, "symmetry": "Eg", "relative_intensity": null, "raman_active": true, "kinetic_energy": "Ba 48%, Hf 43%"}, {"frequency_cm-1": 109, "symmetry": "Eu (⊥ c)", "relative_intensity": 35, "raman_active": false, "kinetic_energy": "Ba 56%, Hf 24%, O 19%"}, {"frequency_cm-1": 122, "symmetry": "A2u (∥ c)", "relative_intensity": 12, "raman_active": false, "kinetic_energy": "Ba 53%, Hf 33%"}, {"frequency_cm-1": 180, "symmetry": "Eu (⊥ c)", "relative_intensity": 94, "raman_active": false, "kinetic_energy": "O 78%, Hf 20%"}, {"frequency_cm-1": 209, "symmetry": "Eu (⊥ c)", "relative_intensity": 66, "raman_active": false, "kinetic_energy": "O 86%"}, {"frequency_cm-1": 224, "symmetry": "Eu (⊥ c)", "relative_intensity": 22, "raman_active": false, "kinetic_energy": "O 92%"}, {"frequency_cm-1": 250, "symmetry": "A2u (∥ c)", "relative_intensity": 100, "raman_active": false, "kinetic_energy": "O 73%, Hf 26%"}, {"frequency_cm-1": 475, "symmetry": "A2u (∥ c)", "relative_intensity": 39, "raman_active": false, "kinetic_energy": "O 99%", "motion": "stretches Hf–O"}, {"frequency_cm-1": 523, "symmetry": "Eu (⊥ c)", "relative_intensity": 95, "raman_active": false, "kinetic_energy": "O 99%", "motion": "stretches Hf–O"}, {"frequency_cm-1": 709, "symmetry": "A1g", "relative_intensity": null, "raman_active": true, "kinetic_energy": "O 99%", "motion": "stretches Hf–O"}], "all_absorbing_lines_cm-1": [64, 107, 109, 118, 122, 168, 180, 209, 224, 238, 250, 413, 475, 513, 523, 660], "their_relative_intensities": [0, 2, 35, 0, 12, 3, 94, 66, 22, 4, 100, 0, 39, 0, 95, 4]}, "structure": {"cell": {"a": 4.175, "c": 30.162}, "sites": [["Ba", "4e", 0, 0, 0.2963], ["Ba", "4e", 0, 0, 0.4313], ["Hf", "2a", 0, 0, 0], ["Hf", "4e", 0, 0, 0.1394], ["O", "4c", 0, 0.5, 0], ["O", "4e", 0, 0, 0.0693], ["O", "4e", 0, 0, 0.2082], ["O", "8g", 0, 0.5, 0.1386]], "relaxed_in": "r²SCAN", "starting_structure": "a calculated one from the Alexandria database"}, "ground_state": {"method": "r²SCAN", "program": "dft", "energy_above_hull_meV_per_atom": 0, "magnetic_order": "none"}, "notes_on_the_results": {"notes": ["The second strongest line, at 523 cm⁻¹, is 95% as strong as the strongest, so a small error could make them change places.", "The Born charges, as means over directions and each element's atoms, are 2.71 for Ba, 5.61 for Hf and −2.77 for O."]}, "run_times": {"this_property": ["r²SCAN DFPT Γ-point phonons, permittivity and Born charges with their ground state (17 atoms, 49 k-points, 128-point k-mesh for the field's response in a reduced basis): 14 min on 16 vCPUs (AMD EPYC)."]}}